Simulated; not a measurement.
{"material": "amorphous SiO₂/largely crystalline HfO₂ with an oxide layer of 50% Pm and 50% Sm, at 10.9×10¹⁴ cations/cm²", "family": "thinner and thicker dipole layers between amorphous silica and largely crystalline hafnia", "design": {"dopant": "Pm", "codopant": "Sm", "share": 50, "cations": 12}, "added_cations_1e14_per_cm2": {"Pm": 5.44, "Sm": 5.44}, "method": "Learned potentials made this structure. NEP89 quenched the two films, and PET-MAD relaxed them, and then, with every mass set to 25 u, melted the middle of the stack at 5000 K, held it at 3200 K for 4.5 ps, cooled it to 1400 K in 9 ps and then to 100 K, and relaxed it. r²SCAN in our DFT code at 500 eV (PAW, Γ point, dipole correction) then relaxed it for up to 12 steps, towards 0.12 eV/Å. Atoms tagged 0 stayed where the potentials put them, and those tagged 2 moved as one body. The undoped stacks' and crystalline oxides' values were calculated beforehand in our DFT code, with the same PAW files. A threshold shift is the vacuum step of a blank, which is the same stack with a layer of HfO₂, less this stack's. The learned potential is poor for open 4f shells, so it melted La in place of Pm, and only the DFT relaxation tells the two apart. There Pm is trivalent, with its 4f electrons held in the core, so their levels are left out of the gap. The learned potential is poor for open 4f shells, so it melted Y in place of Sm, and only the DFT relaxation tells the two apart. There Sm is trivalent, with its 4f electrons held in the core, so their levels are left out of the gap. The blank's layer has as many cations as this one. What HSE06 adds to the blank is taken from a blank with eight. No cell was tested for whether bonds still join the silica to the hafnia.", "check_against_measurements": "At this dose the method failed its check. With La, Al and Y, mean shifts from the blank were 0.37 V off, where predicting no shift gives 0.29, though the three came out in the measured order. From the stack with no layer, which wasn't the check's zero, they were 0.20 V off. The measured values were interpolated or scaled from other doses, and the other elements and quantities are unchecked at this one. No measured shift was compared for Pm. No measured shift was compared for Sm.", "limits": "There is no silicon channel, gate metal or fixed charge, and the layer was put at the interface by hand. The potentials have no explicit long-range electrostatics. PET-MAD's energies favour large dipoles more than r²SCAN's do, so it probably exaggerates differences between layers. The slab's free faces can set its gap. The melt's height is fixed by an assumed volume for each oxide, which the added thickness mostly repeats.", "note": "This is one small glass. Its step scatters from glass to glass by 0.6 to 1.2 V, depending on the layer, so only the mean of many is a prediction. A state's shares are as our DFT code divides it among the atoms, and another division would give other shares.", "caution": "Some of these results are doubtful; see the notes after them.", "zero_of_the_shifts": "The blank only adds HfO₂ to HfO₂, which should shift nothing, yet its vacuum step lies 0.41 ± 0.05 V from that of the stack with no layer, for an unknown cause. So the zero of these shifts is unsure by about that much, and those from the blank were mostly more negative than the measured ones.", "threshold_shift_of_all_cells_V": {"mean": -0.766, "standard_error": 0.071, "cells": 128, "mean_from_the_stack_with_no_layer": -0.356}, "r2SCAN": {"vacuum_step_hafnia_less_silica_eV": -1.423, "slab_gap_eV": 4.054, "highest_filled_state_shares": {"Si": 0.01, "O": 0.95, "Hf": 0.0, "Sm": 0.03, "Pm": 0.01}, "lowest_empty_state_shares": {"Si": 0.03, "O": 0.56, "Hf": 0.13, "Sm": 0.14, "Pm": 0.15}, "threshold_shift_V": -0.692, "largest_force_left_eV_per_angstrom": 0.394, "dopants": {"Pm": {"effective_coordination_number": 5.13, "oxygen_bond_angstrom": 2.362, "share_of_its_oxygens_on_Si": 0.64, "share_of_its_oxygens_on_Hf": 0.32}, "Sm": {"effective_coordination_number": 5.79, "oxygen_bond_angstrom": 2.356, "share_of_its_oxygens_on_Si": 0.55, "share_of_its_oxygens_on_Hf": 0.42}}, "Si_O_Si_bridges": 39, "oxygens_on_one_Si": 19, "O_O_bonds": 0}, "structure_from_the_learned_potentials": {"cell_angstrom": [10.5, 10.5, 31.0], "elements": "Si O Si O Si O Si Si O O O Si O Si O O O Si O O O O Si O Si O O O O Si O O O O O O Si Si Si Si Si O O O O O Si O O O O O O O O O Si O O O Si Si O O O Si O Si O O Si Si O O Hf Hf O O Hf O Hf O O O O Hf Hf O Hf O Hf O O Hf O O O O O Hf O Hf O O O O Hf O O O O Hf O O Hf O O Hf Hf O O Hf O Hf Hf O Hf O O O Hf O O O Hf O O O O O O Hf Hf O O O O Sm O Sm Pm O O O O O Pm Sm O Sm O O Sm Pm Sm O O Pm Pm O O O O Pm", "tags": "010100001111110111111101100110010010111010000111100000100001010011010010121221122121122112221112211121211111221211112211122212121221221222121222111111111111111111111111111111", "positions_angstrom": [[3.743, 9.258, 7.364], [6.055, 5.996, 11.499], [0.996, 9.025, 6.522], [3.167, 4.359, 9.846], [5.669, 6.847, 7.53], [3.729, 0.395, 7.577], [1.188, 6.043, 6.203], [9.689, 3.949, 5.972], [8.645, 9.183, 8.778], [1.561, 9.727, 10.676], [7.204, 10.27, 14.399], [8.715, 0.345, 9.062], [2.483, 9.642, 13.986], [1.894, 4.973, 10.671], [6.398, 7.084, 8.955], [9.21, 6.243, 15.33], [9.68, 0.715, 15.16], [6.539, 7.249, 10.544], [0.429, 4.683, 9.964], [10.353, 9.381, 12.595], [5.613, 8.312, 11.426], [1.731, 3.909, 11.95], [3.985, 4.706, 6.324], [7.695, 0.828, 16.747], [1.833, 4.71, 16.771], [5.349, 4.508, 5.398], [6.988, 3.467, 7.232], [9.369, 0.344, 10.573], [0.758, 1.382, 12.05], [10.188, 5.199, 8.637], [9.614, 4.097, 7.599], [1.48, 9.624, 16.47], [8.946, 6.193, 8.922], [3.477, 3.138, 6.563], [3.781, 8.395, 15.963], [4.702, 2.614, 8.644], [5.409, 7.111, 12.586], [10.402, 5.548, 14.456], [4.089, 3.029, 10.087], [4.295, 1.884, 7.26], [8.025, 0.95, 15.144], [2.595, 9.152, 6.215], [4.532, 5.652, 7.575], [8.241, 4.316, 5.266], [0.747, 9.041, 8.133], [2.188, 6.512, 11.006], [2.858, 9.697, 15.526], [0.214, 7.779, 10.022], [0.336, 6.736, 13.477], [8.18, 1.117, 6.228], [0.695, 7.567, 5.856], [9.844, 1.242, 8.237], [0.072, 10.287, 6.034], [0.232, 5.026, 5.385], [2.966, 1.904, 10.627], [2.716, 5.594, 5.799], [6.854, 4.629, 6.081], [5.634, 1.477, 6.448], [7.288, 1.22, 8.639], [7.491, 2.37, 14.572], [9.772, 1.103, 6.586], [0.197, 10.443, 11.456], [5.046, 8.304, 7.027], [3.22, 8.6, 8.757], [8.108, 7.677, 10.82], [9.145, 7.753, 9.544], [6.85, 6.189, 6.59], [1.597, 8.63, 9.425], [0.929, 5.877, 7.814], [10.278, 2.436, 5.788], [2.115, 2.313, 11.93], [7.044, 1.832, 7.143], [9.222, 9.976, 20.176], [3.05, 3.034, 23.721], [5.433, 1.296, 20.338], [1.802, 6.525, 25.307], [5.905, 4.78, 25.731], [1.478, 6.773, 19.984], [2.716, 10.108, 21.566], [0.655, 4.776, 25.734], [1.802, 3.028, 25.307], [4.221, 4.734, 22.086], [8.3, 3.027, 23.722], [6.926, 1.293, 21.777], [8.307, 4.143, 17.162], [9.714, 8.276, 24.203], [7.052, 3.028, 25.308], [0.762, 5.234, 17.846], [2.759, 2.967, 21.568], [0.658, 8.276, 25.728], [4.464, 8.28, 24.203], [5.579, 10.029, 23.918], [1.539, 2.678, 19.771], [5.43, 4.748, 20.482], [1.283, 9.994, 20.016], [0.657, 1.278, 25.73], [8.299, 6.531, 23.721], [9.435, 1.316, 22.045], [10.059, 1.087, 18.216], [5.466, 8.06, 20.292], [3.098, 4.781, 25.68], [8.091, 6.45, 21.607], [0.328, 6.524, 23.918], [1.742, 4.734, 21.635], [4.17, 8.368, 21.856], [6.69, 3.092, 19.978], [7.9, 9.976, 21.641], [9.407, 8.213, 22.088], [0.33, 3.028, 23.917], [3.048, 10.027, 23.72], [10.489, 8.339, 18.277], [9.715, 4.776, 24.204], [9.328, 2.936, 20.008], [6.878, 4.765, 21.886], [10.063, 9.926, 17.113], [1.636, 8.327, 21.89], [8.349, 1.281, 25.679], [1.801, 10.026, 25.305], [0.103, 8.32, 20.423], [1.593, 1.281, 21.871], [4.202, 1.327, 22.064], [9.715, 1.278, 24.204], [5.906, 1.278, 25.733], [7.05, 6.529, 25.306], [8.092, 3.044, 21.646], [3.099, 8.278, 25.678], [2.73, 6.553, 21.615], [3.098, 1.28, 25.673], [9.34, 6.566, 20.009], [8.346, 4.779, 25.676], [4.464, 4.779, 24.204], [9.415, 4.754, 22.023], [8.35, 8.279, 25.68], [8.298, 10.03, 23.722], [0.105, 1.196, 20.314], [5.578, 3.028, 23.919], [3.049, 6.528, 23.721], [5.907, 8.281, 25.73], [6.6, 6.249, 16.461], [0.326, 10.027, 23.918], [4.097, 6.371, 20.087], [4.466, 1.278, 24.202], [7.052, 10.028, 25.309], [5.578, 6.53, 23.916], [5.448, 4.369, 14.527], [6.925, 8.162, 21.781], [1.237, 4.976, 15.243], [4.775, 6.338, 15.377], [3.678, 0.479, 16.182], [3.183, 1.777, 18.21], [0.787, 2.422, 14.676], [2.097, 3.098, 16.708], [3.677, 0.264, 19.851], [5.138, 3.085, 11.3], [8.6, 8.759, 16.378], [3.95, 6.982, 13.241], [8.523, 6.621, 17.654], [7.6, 4.558, 15.167], [2.802, 2.152, 13.398], [8.018, 2.404, 18.235], [9.735, 4.127, 14.018], [6.378, 9.962, 20.074], [0.289, 4.738, 20.02], [5.742, 9.927, 17.008], [1.887, 7.965, 12.638], [3.178, 5.628, 16.868], [6.454, 7.209, 13.832], [2.523, 7.637, 18.045], [8.569, 8.374, 14.008], [4.121, 3.115, 19.983], [6.663, 6.39, 19.901], [4.746, 8.448, 18.463], [5.428, 1.432, 18.23], [5.221, 2.49, 13.432]]}, "structure_after_r2SCAN": {"cell_angstrom": [10.5, 10.5, 31.0], "elements": "Si O Si O Si O Si Si O O O Si O Si O O O Si O O O O Si O Si O O O O Si O O O O O O Si Si Si Si Si O O O O O Si O O O O O O O O O Si O O O Si Si O O O Si O Si O O Si Si O O Hf Hf O O Hf O Hf O O O O Hf Hf O Hf O Hf O O Hf O O O O O Hf O Hf O O O O Hf O O O O Hf O O Hf O O Hf Hf O O Hf O Hf Hf O Hf O O O Hf O O O Hf O O O O O O Hf Hf O O O O Sm O Sm Pm O O O O O Pm Sm O Sm O O Sm Pm Sm O O Pm Pm O O O O Pm", "tags": "010100001111110111111101100110010010111010000111100000100001010011010010121221122121122112221112211121211111221211112211122212121221221222121222111111111111111111111111111111", "positions_angstrom": [[3.743, 9.258, 7.364], [5.932, 6.066, 11.466], [0.996, 9.025, 6.522], [3.308, 4.537, 9.77], [5.669, 6.847, 7.53], [3.729, 0.395, 7.577], [1.188, 6.043, 6.203], [9.689, 3.949, 5.972], [8.567, 9.187, 8.768], [1.51, 9.74, 10.633], [7.297, 10.251, 14.087], [8.694, 0.344, 9.041], [2.347, 9.859, 13.788], [1.988, 5.178, 10.465], [6.398, 7.084, 8.955], [9.132, 6.258, 14.827], [9.58, 1.009, 15.013], [6.469, 7.296, 10.524], [0.495, 4.733, 9.933], [10.303, 9.566, 12.573], [5.52, 8.396, 11.317], [1.86, 4.216, 11.84], [3.985, 4.706, 6.324], [7.782, 0.39, 16.644], [1.615, 4.955, 16.415], [5.349, 4.508, 5.398], [6.988, 3.467, 7.232], [9.323, 0.387, 10.544], [0.697, 1.569, 11.91], [10.188, 5.199, 8.637], [9.614, 4.097, 7.599], [1.609, 10.567, 16.304], [8.946, 6.193, 8.922], [3.477, 3.138, 6.563], [3.546, 8.705, 15.863], [4.702, 2.614, 8.644], [5.283, 7.224, 12.492], [10.315, 5.54, 13.965], [4.09, 3.101, 10.078], [4.295, 1.884, 7.26], [7.937, 0.861, 15.036], [2.595, 9.152, 6.215], [4.532, 5.652, 7.575], [8.241, 4.316, 5.266], [0.747, 9.041, 8.133], [2.212, 6.838, 10.466], [2.869, 10.085, 15.264], [0.078, 7.856, 10.074], [0.164, 6.669, 12.895], [8.18, 1.117, 6.228], [0.695, 7.567, 5.856], [9.844, 1.242, 8.237], [0.072, 10.287, 6.034], [0.232, 5.026, 5.385], [2.807, 2.115, 10.473], [2.716, 5.594, 5.799], [6.854, 4.629, 6.081], [5.634, 1.477, 6.448], [7.288, 1.22, 8.639], [7.133, 2.271, 14.884], [9.772, 1.103, 6.586], [0.193, 10.565, 11.38], [5.046, 8.304, 7.027], [3.22, 8.6, 8.757], [8.035, 7.689, 10.844], [9.068, 7.766, 9.546], [6.85, 6.189, 6.59], [1.601, 8.466, 9.447], [0.929, 5.877, 7.814], [10.278, 2.436, 5.788], [2.031, 2.561, 11.806], [7.044, 1.832, 7.143], [9.099, 10.088, 19.843], [2.905, 3.143, 23.421], [5.296, 1.407, 20.044], [1.656, 6.635, 25.008], [5.76, 4.89, 25.431], [1.342, 6.882, 19.692], [2.583, 10.228, 21.286], [0.51, 4.886, 25.434], [1.657, 3.137, 25.007], [4.066, 4.855, 21.786], [8.155, 3.137, 23.422], [6.776, 1.399, 21.481], [8.379, 4.295, 16.934], [9.568, 8.385, 23.903], [6.907, 3.138, 25.008], [0.481, 5.547, 17.396], [2.614, 3.092, 21.283], [0.512, 8.386, 25.428], [4.319, 8.389, 23.903], [5.434, 10.139, 23.618], [1.398, 2.792, 19.494], [5.297, 4.861, 20.207], [1.17, 10.138, 19.762], [0.512, 1.388, 25.43], [8.154, 6.641, 23.421], [9.276, 1.389, 21.766], [10.018, 1.268, 17.97], [5.355, 8.173, 20.039], [2.953, 4.891, 25.38], [7.96, 6.581, 21.279], [0.182, 6.634, 23.618], [1.59, 4.848, 21.332], [4.032, 8.472, 21.578], [6.529, 3.211, 19.697], [7.788, 10.099, 21.332], [9.287, 8.318, 21.769], [0.185, 3.138, 23.617], [2.903, 10.137, 23.42], [10.66, 8.551, 17.916], [9.569, 4.886, 23.904], [9.148, 2.988, 19.746], [6.73, 4.868, 21.625], [10.12, 10.152, 16.798], [1.494, 8.438, 21.595], [8.204, 1.391, 25.379], [1.656, 10.136, 25.005], [-0.004, 8.448, 20.1], [1.458, 1.408, 21.598], [4.06, 1.431, 21.76], [9.57, 1.388, 23.904], [5.761, 1.388, 25.433], [6.905, 6.638, 25.006], [7.918, 3.154, 21.356], [2.954, 8.388, 25.378], [2.582, 6.656, 21.325], [2.953, 1.39, 25.373], [9.16, 6.784, 19.594], [8.201, 4.889, 25.376], [4.319, 4.889, 23.904], [9.263, 4.897, 21.684], [8.204, 8.388, 25.38], [8.153, 10.139, 23.422], [-0.038, 1.306, 20.053], [5.433, 3.138, 23.619], [2.904, 6.638, 23.421], [5.762, 8.391, 25.43], [6.725, 6.449, 16.294], [0.18, 10.137, 23.618], [3.924, 6.505, 19.774], [4.321, 1.388, 23.902], [6.907, 10.138, 25.009], [5.433, 6.64, 23.616], [5.251, 4.456, 14.537], [6.8, 8.301, 21.52], [1.171, 5.166, 14.841], [4.762, 6.535, 15.341], [3.992, 0.78, 15.555], [2.908, 1.853, 17.908], [0.698, 2.526, 14.527], [1.84, 3.338, 16.458], [3.584, 0.296, 19.549], [5.004, 3.039, 11.394], [9.14, 8.712, 15.757], [3.822, 7.088, 13.124], [8.834, 6.771, 17.125], [7.5, 4.606, 14.936], [2.659, 2.342, 13.296], [7.883, 2.444, 17.876], [9.697, 4.054, 13.694], [6.268, 10.071, 19.754], [0.1, 4.842, 19.659], [5.563, 10.102, 16.874], [1.794, 8.124, 12.482], [2.97, 5.822, 16.699], [6.343, 7.363, 13.708], [2.532, 7.723, 17.905], [8.548, 8.364, 13.608], [3.966, 3.204, 19.692], [6.486, 6.498, 19.716], [4.703, 8.474, 18.165], [5.33, 1.548, 17.932], [4.938, 2.503, 13.592]]}, "notes_on_the_results": {"known_limit": "Where our DFT code holds a lanthanide's 4f shell in the core, it uses pslibrary's PAW files with an added f projector. That projector was set by agreement with VASP, so a repeat in VASP isn't wholly independent. "}, "run_times": ["melt and quench of 2 cells with the learned potential PET-MAD, 64 runs (174 atoms): 3,325 to 5,804 s each on 4 vCPUs (AMD EPYC, Intel Xeon).", "r²SCAN relaxation in our DFT code, 128 runs (174 atoms): 193 to 1,130 s each on 16 vCPUs (AMD EPYC, Intel Xeon).", "HSE06 single point in our DFT code, 4 runs (174 atoms): 570 to 1,102 s each on 16 vCPUs (AMD EPYC, Intel Xeon)."]}